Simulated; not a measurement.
{"formula": "Lu2SiO5", "space_group": "P2_1/c", "property": "lattice thermal conductivity", "of": {"temperature_K": 600}, "method": {"name": "the phonons' Boltzmann equation with three-phonon, four-phonon and isotope scattering, and wave-like tunnelling between branches, on forces from r²SCAN", "program": "The DFT code, phono3py 4.13 and FourPhonon 1.3, with our own scripts for the force constants", "known_error": "In our test of r²SCAN near 300 K on 7 crystals with such strongly damped phonons, it was typically a factor of 1.4 from the measured value, and mostly too low."}, "notes": ["The conductivity is a mean over directions, for the perfect lattice as it is at 0 K, whether or not that survives to this temperature.", "The force constants were fitted to the forces in 70 randomly displaced supercells, with Born charges found by perturbation theory with r²SCAN.", "The strongest bonds set the cubic forces' share, which says little of a loosely held atom.", "The carriers' medians are weighted by the heat that each mode carries, and that of the free path needn't be the product of the other two. These medians follow whichever modes still carry the heat, so more scattering can raise them.", "Branches are counted from the lowest at each wavevector.", "The phonons' mesh has 125 wavevectors, and a listed mode's share of the heat is that of all its equivalent wavevectors together. The modes nearest Γ also stand for the longer waves that the mesh misses, so their shares, and those of the lowest frequencies, depend on the mesh.", "Tunnelling between branches is in the conductivity, and is left out of the shares of the heat and of the medians.", "The grains' walls are taken to scatter every phonon. The values by axis within one grain have the bulk crystal's tunnelling.", "An element's sites are numbered in the order in which the structure lists them.", "Wavevectors q are in the reciprocal axes of the conventional cell.", "The remaining notes are on the crystal's structure and ground state.", "A real form can lie above another if it is made at high pressure or temperature. DFT can also misrank two forms, as r²SCAN puts rutile above anatase, and hcp Co above bcc.", "The gap in r²SCAN is typically 20 to 30% too narrow, by our tests."], "caution": "Some of these results are doubtful; see the notes after them.", "values": {"conductivity_W_per_m_K": 2.1, "conductivity_by_axis_W_per_m_K": {"a": 1.8, "b": 2.6, "c": 2.1}, "principal_conductivities_W_per_m_K": [1.7, 2.1, 2.6], "isotopically_pure_conductivity_W_per_m_K": 2.1, "conductivity_in_100_nm_grains_W_per_m_K": 1.8, "conductivity_by_axis_within_one_100_nm_grain_W_per_m_K": {"a": 1.4, "b": 2.1, "c": 1.8}, "frequency_below_which_heat_is_carried_in_100_nm_grains_cm-1": {"50%": 58, "90%": 362}, "percent_of_heat_by_the_lowest_three_branches_in_100_nm_grains": 64, "lattice_thermal_diffusivity_mm2_per_s": 0.69, "isochoric_heat_capacity_MJ_per_m3_K": 3.08, "heat_carriers": {"median_free_path_nm": 20, "median_speed_km_per_s": 2.7, "median_lifetime_ps": 6.6, "percent_of_heat_capacity_that_carries_half_the_heat": 0.44}, "frequency_below_which_heat_is_carried_cm-1": {"50%": 51, "90%": 249}, "percent_of_heat_by_frequency_cm-1": {"0 to 100": 79, "100 to 200": 10, "200 to 300": 2, "300 to 400": 2, "400 to 500": 2, "500 to 600": 2, "over 600": 3}, "percent_of_heat_by_branch": {"1": 24, "2": 30, "3": 16, "4": 3, "5": 1, "6": 1, "7 to 96": 24}, "modes_that_carry_the_most_heat": [{"branch": 3, "at": "q = (0, 1/5, 0)", "equivalent_wavevectors": 2, "frequency_cm-1": 59, "speed_km_per_s": 5.1, "lifetime_ps": 10.0, "percent_of_heat": 5.8}, {"branch": 2, "at": "q = (0, 1/5, 0)", "equivalent_wavevectors": 2, "frequency_cm-1": 32, "speed_km_per_s": 3.0, "lifetime_ps": 27, "percent_of_heat": 5.4}, {"branch": 2, "at": "q = (1/5, 0, −1/5)", "equivalent_wavevectors": 2, "frequency_cm-1": 39, "speed_km_per_s": 3.5, "lifetime_ps": 16, "percent_of_heat": 4.2}, {"branch": 2, "at": "q = (1/5, 0, 0)", "equivalent_wavevectors": 2, "frequency_cm-1": 23, "speed_km_per_s": 3.0, "lifetime_ps": 31, "percent_of_heat": 4.0}, {"branch": 1, "at": "q = (1/5, 0, −1/5)", "equivalent_wavevectors": 2, "frequency_cm-1": 37, "speed_km_per_s": 3.0, "lifetime_ps": 17, "percent_of_heat": 3.1}, {"branch": 1, "at": "q = (0, 1/5, 0)", "equivalent_wavevectors": 2, "frequency_cm-1": 31, "speed_km_per_s": 3.0, "lifetime_ps": 15, "percent_of_heat": 3.1}, {"branch": 2, "at": "q = (0, 0, 1/5)", "equivalent_wavevectors": 2, "frequency_cm-1": 33, "speed_km_per_s": 3.1, "lifetime_ps": 14, "percent_of_heat": 3.0}, {"branch": 1, "at": "q = (0, 1/5, 1/5)", "equivalent_wavevectors": 4, "frequency_cm-1": 39, "speed_km_per_s": 2.8, "lifetime_ps": 10, "percent_of_heat": 2.9}], "heat_capacity_weighted_anharmonic_linewidth_percent_of_frequency": 4.1, "cubic_forces_at_classical_thermal_displacements_percent_of_harmonic": 19, "four_phonon_percent_of_heat_carrying_phonons_scattering": 13, "tunnelling_percent_of_conductivity": 27}, "structure": {"cell": {"a": 9.044, "b": 6.636, "c": 6.609, "beta": 101.55}, "sites": [["Lu", "4e", 0.0328, 0.1187, 0.2296], ["Lu", "4e", 0.3557, 0.141, 0.0082], ["Si", "4e", 0.2978, 0.5966, 0.0002], ["O", "4e", 0.1081, 0.1216, 0.925], ["O", "4e", 0.1152, 0.6455, 0.9769], ["O", "4e", 0.2884, 0.0599, 0.3023], ["O", "4e", 0.3565, 0.0632, 0.6842], ["O", "4e", 0.3993, 0.704, 0.5031]], "relaxed_in": "r²SCAN", "starting_structure": "a measured one from the Crystallography Open Database"}, "ground_state": {"method": "r²SCAN", "program": "dft", "energy_above_hull_meV_per_atom": 19, "magnetic_order": "none"}, "notes_on_the_results": {"notes": ["The direction of the lowest principal value lies 15° from the normal to b and c.", "The conductivity would be 13% higher without four-phonon scattering, and unchanged in the relaxation-time approximation.", "Our own correction for the longest sound waves, which phono3py's mesh samples poorly, gives 16% of the conductivity.", "Tunnelling isn't calculated again for the mean values without four-phonon scattering, with one isotope of each element and in grains, but is held at 0.58 W/(m K).", "By the fitted force constants, the lowest optical mode at Γ is 68 cm⁻¹, moving the atoms mostly along c, with 84% of its kinetic energy on Lu (77% on Lu2) and 11% on O; and the lowest mode of the waves that double the cell, at q = (1/2, 0, 0), is 17 cm⁻¹, moving the atoms mostly along c, with 81% of its kinetic energy on Lu (43% on Lu2 and 38% on Lu1) and 14% on O. Under 40 cm⁻¹ the fit can be off by tens of cm⁻¹, and can hide a weak instability.", "At 600 K its phonons are strongly damped. Heat then also shifts their frequencies, which is left out, and can change the value by a third or more.", "A separate calculation of its harmonic spectrum, by frozen waves, found no imaginary mode at its own wavevectors.", "The remaining notes are on the crystal's structure and ground state.", "The crystal lies 19 meV per atom above another structure of this formula, a measured one (COD 2300211) in space group C2/c."]}, "run_times": {"this_property": ["Drawing of randomly displaced supercells: 4 s on 4 vCPUs (AMD EPYC).", "r²SCAN single point, 74 runs: from 12 s (128 atoms, 2 k-points) to 75 s (160 atoms, 6 k-points) on 16 vCPUs (AMD EPYC), summing to 37 min.", "r²SCAN DFPT permittivity and Born charges with their ground state (32 atoms, 24 k-points, further k-points of its own for the field's response): 34 s on 16 vCPUs (AMD EPYC).", "phono3py and FourPhonon, phonon Boltzmann transport with three-phonon scattering and randomly sampled four-phonon processes, after a fit of force constants to given forces (32 atoms, 125 three-phonon q-points): 9.7 min on 16 vCPUs (AMD EPYC).", "Together these used 13 vCPU-hours."]}}